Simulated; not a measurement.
{"material": "amorphous Al₅₉Ti₃₁Si₁₀ oxide", "family": "optical oxide films and glasses", "design": {"base": "Al", "second": "Ti", "second_percent": 31, "third": "Si", "third_percent": 10, "fourth": null, "fourth_percent": 0}, "nominal_atomic_percent": {"Al": 21.81, "O": 63.03, "Si": 3.7, "Ti": 11.46}, "method": "One cell of this glass, which learned potentials quenched from the melt and DFT then relaxed. One cell's values scatter about the glass's. Springs kept the hot anions from pairing. So fast a quench leaves more disorder than a real glass has, and the composition may really crystallise or unmix. VASP then calculated the cells in r²SCAN+rVV10 at one k-point, without spin. A cell counts as relaxed if no force is over 0.15 eV/Å. A learned potential proposes how the ions follow a strain or a field, and directions in which it slides are pinned. That can leave one cell's modulus a fifth too high. The moduli are Voigt's averages, an upper bound. Neighbours are counted within 1.32 times the cation's usual distance to its three nearest anions, and their means are over the cations. The mean bond length averages each kind of bond's median. The formation energy is from the elements' crystals and molecules, whose runs had their own cutoff and k-meshes, with no correction. The electrons' responses are plain r²SCAN's. The spectrum is of independent electrons on a finer mesh, with the empty bands raised by HSE06's shift. Tauc's line is fitted where α is 30,000 to 200,000 per cm, and no gap is given where it ends well below the cells' lowest transitions. The index is at 633 nm, from ε∞ in a finite field, with that spectrum's dispersion.", "check_against_measurements": {"summary": "Against measurements on dense films and bulk glasses of oxides and oxynitrides, this method's mean error, and its root-mean-square error in a change, were: density 1% low and 5% (45 cases); Young's modulus 18% low and 21% (29 cases); index 1% high and 3% (34 cases); dielectric constant κ 3% low and 37% (76 cases); Tauc gap 13% low and 23% (31 cases, and 1 with no value). Over amorphous materials of all sorts, they were 1% high and 2% for 50 bond lengths, and 1% high and 13% for 53 coordination numbers. No formation energy or thermal conductivity was compared.", "properties": {"density": {"bar": "met", "least_change_taken_as_resolved": "12%"}, "Young's modulus": {"bar": "missed, with an error in a change of 21% (23% among films), against a bar of 11% and 64% for predicting no change", "least_change_taken_as_resolved": "26%"}, "refractive index": {"bar": "missed, with an error in a change of 4.1% among films, against a bar of 3.5% and 19% for predicting no change", "least_change_taken_as_resolved": "7%"}, "dielectric constant κ": {"bar": "missed, with an error in a change of 37% (45% among films), against a bar of 15% and 90% for predicting no change", "least_change_taken_as_resolved": "57%"}, "Tauc gap": {"bar": "missed, with an error in a change of 23%, against a bar of 9% and 39% for predicting no change", "least_change_taken_as_resolved": "26%"}, "mean bond length": {"bar": "missed, with an error in a change of 2.7% among films, against a bar of 2% and 22% for predicting no change", "least_change_taken_as_resolved": "4%"}, "mean coordination number": {"bar": "missed, with an error in a change of 13% (15% among films), against a bar of 10% and 69% for predicting no change", "least_change_taken_as_resolved": "17%"}}}, "atoms_in_the_cell": {"Al": 22, "O": 65, "Si": 4, "Ti": 12}, "density_g_per_cm3": 3.392, "youngs_modulus_gpa": 145.177, "mean_coordination": 5.0, "mean_bond_length_angstrom": 1.862, "formation_energy_ev_per_atom": -3.191, "static_dielectric_constant": 14.223, "refractive_index": 1.913, "tauc_gap_ev": 4.278, "bulk_modulus_gpa": 107.957, "shear_modulus_gpa": 56.893, "electronic_dielectric_constant": 3.531, "hse06_gap_between_levels_at_gamma_ev": 3.696, "failures": [], "structure_from_the_learned_potential": {"cubic_cell_side_angstrom": 10.447, "positions_angstrom": {"Al": [[7.028, 1.73, 7.609], [6.403, 2.712, 1.037], [7.586, 5.306, 3.831], [9.127, 7.199, 5.676], [7.15, 9.207, 7.681], [6.43, 7.194, 6.236], [8.764, 8.524, 0.454], [5.098, 6.248, 1.881], [5.765, 10.29, 5.2], [7.56, 0.166, 2.149], [2.864, 0.19, 0.124], [6.216, 10.187, 10.189], [7.561, 5.677, 0.779], [10.06, 6.593, 2.532], [9.214, 6.317, 8.091], [3.683, 6.642, 4.14], [0.479, 9.879, 1.853], [0.823, 8.633, 4.248], [0.729, 5.278, 5.335], [4.123, 1.499, 2.973], [6.568, 7.142, 9.3], [1.986, 7.519, 0.849]], "O": [[0.911, 10.405, 3.602], [3.576, 2.109, 7.518], [6.576, 5.48, 6.763], [5.023, 3.226, 0.069], [4.789, 1.445, 4.705], [4.502, 9.958, 0.123], [5.927, 6.38, 0.277], [8.701, 6.992, 1.381], [4.528, 7.035, 5.699], [10.258, 4.97, 8.804], [0.336, 3.513, 5.424], [8.15, 7.522, 7.186], [2.004, 1.439, 5.776], [2.114, 5.38, 4.076], [9.559, 5.449, 6.454], [0.088, 7.486, 7.567], [6.666, 5.531, 2.384], [2.986, 2.861, 3.785], [4.544, 4.006, 5.802], [0.433, 2.533, 2.813], [7.408, 8.767, 9.7], [8.466, 2.799, 7.601], [0.003, 3.518, 0.537], [6.438, 9.259, 1.507], [3.01, 1.365, 1.621], [6.96, 1.091, 0.64], [0.825, 6.162, 1.252], [8.57, 10.266, 7.443], [0.715, 10.099, 7.184], [2.115, 9.279, 1.091], [9.819, 8.903, 5.347], [7.646, 6.761, 4.771], [2.229, 10.11, 8.981], [4.938, 7.562, 3.185], [5.801, 7.85, 7.949], [0.653, 2.37, 8.015], [8.244, 1.954, 2.726], [10.287, 8.65, 10.004], [9.218, 4.949, 2.946], [2.807, 7.913, 7.469], [4.185, 9.771, 5.976], [8.029, 6.137, 9.439], [3.635, 7.166, 1.239], [4.23, 10.164, 3.054], [7.336, 3.754, 4.569], [4.218, 5.193, 3.06], [2.47, 8.035, 4.786], [6.841, 0.187, 3.75], [4.39, 5.066, 8.163], [6.359, 0.311, 8.481], [0.633, 0.826, 0.731], [2.453, 4.496, 9.365], [5.605, 2.447, 2.609], [7.787, 3.847, 0.845], [6.745, 1.325, 5.935], [1.892, 5.411, 6.724], [6.652, 8.988, 5.931], [1.826, 6.957, 9.551], [9.065, 9.804, 1.657], [2.349, 4.08, 1.548], [10.422, 6.705, 4.434], [5.857, 3.099, 7.963], [9.704, 1.079, 5.435], [2.643, 1.953, 9.765], [0.473, 8.179, 2.565]], "Si": [[9.736, 10.199, 6.384], [2.845, 4.322, 3.043], [5.476, 4.424, 7.083], [3.539, 8.341, 6.087]], "Ti": [[6.806, 2.114, 4.197], [1.913, 1.141, 7.85], [1.487, 2.3, 1.145], [3.639, 2.431, 5.677], [0.937, 4.96, 10.257], [4.649, 8.946, 1.893], [0.994, 8.584, 8.606], [2.769, 6.06, 8.063], [3.948, 3.228, 9.15], [0.66, 1.703, 4.519], [9.951, 3.608, 7.264], [9.255, 3.322, 2.039]]}}, "structure_relaxed_by_dft": {"cubic_cell_side_angstrom": 10.434, "positions_angstrom": {"Al": [[7.028, 1.708, 7.603], [6.407, 2.705, 1.025], [7.589, 5.291, 3.831], [9.118, 7.208, 5.673], [7.13, 9.186, 7.668], [6.416, 7.181, 6.214], [8.729, 8.504, 0.468], [5.098, 6.222, 1.895], [5.756, 10.282, 5.2], [7.583, 0.181, 2.154], [2.896, 0.161, 0.121], [6.221, 10.162, 10.175], [7.549, 5.652, 0.778], [10.049, 6.582, 2.537], [9.198, 6.321, 8.085], [3.671, 6.633, 4.127], [0.473, 9.893, 1.856], [0.818, 8.621, 4.242], [0.724, 5.279, 5.334], [4.101, 1.49, 2.955], [6.543, 7.124, 9.287], [1.968, 7.53, 0.896]], "O": [[0.908, 10.395, 3.609], [3.566, 2.103, 7.519], [6.571, 5.464, 6.724], [5.026, 3.214, 0.052], [4.79, 1.439, 4.677], [4.519, 9.911, 0.15], [5.906, 6.382, 0.29], [8.689, 6.969, 1.384], [4.515, 7.022, 5.694], [10.257, 4.989, 8.779], [0.342, 3.516, 5.432], [8.135, 7.524, 7.181], [2.002, 1.424, 5.781], [2.101, 5.37, 4.075], [9.543, 5.454, 6.441], [0.095, 7.478, 7.54], [6.663, 5.5, 2.386], [2.973, 2.834, 3.787], [4.505, 3.993, 5.797], [0.447, 2.569, 2.815], [7.391, 8.749, 9.68], [8.454, 2.79, 7.607], [0.009, 3.556, 0.532], [6.49, 9.23, 1.513], [2.987, 1.338, 1.607], [6.963, 1.08, 0.636], [0.834, 6.145, 1.276], [8.526, 10.277, 7.415], [0.683, 10.098, 7.192], [2.05, 9.294, 1.042], [9.796, 8.909, 5.332], [7.643, 6.758, 4.759], [2.24, 10.093, 8.961], [4.985, 7.533, 3.21], [5.779, 7.823, 7.93], [0.663, 2.396, 8.014], [8.251, 1.937, 2.719], [10.227, 8.614, 9.965], [9.224, 4.944, 2.955], [2.798, 7.911, 7.467], [4.169, 9.771, 5.971], [8.005, 6.117, 9.425], [3.618, 7.185, 1.31], [4.225, 10.138, 3.052], [7.34, 3.739, 4.562], [4.21, 5.173, 3.069], [2.468, 8.026, 4.779], [6.839, 0.187, 3.745], [4.396, 5.07, 8.154], [6.33, 0.3, 8.47], [0.554, 0.882, 0.767], [2.454, 4.486, 9.345], [5.596, 2.431, 2.588], [7.788, 3.834, 0.842], [6.726, 1.318, 5.928], [1.893, 5.424, 6.717], [6.63, 8.972, 5.919], [1.838, 6.959, 9.567], [9.067, 9.776, 1.669], [2.35, 4.056, 1.552], [10.42, 6.721, 4.435], [5.845, 3.087, 7.937], [9.685, 1.1, 5.409], [2.631, 1.933, 9.749], [0.502, 8.167, 2.547]], "Si": [[9.705, 10.21, 6.362], [2.834, 4.301, 3.051], [5.469, 4.414, 7.058], [3.532, 8.333, 6.083]], "Ti": [[6.791, 2.103, 4.184], [1.898, 1.135, 7.838], [1.513, 2.315, 1.019], [3.634, 2.394, 5.677], [0.942, 4.993, 10.235], [4.716, 8.913, 1.929], [0.98, 8.581, 8.601], [2.773, 6.067, 8.059], [3.951, 3.236, 9.119], [0.667, 1.723, 4.491], [9.934, 3.606, 7.255], [9.276, 3.309, 2.047]]}}, "run_times": ["melt and quench on the learned potential PET-MAD-S 1.6 (with VASP's single points, to correct its pressure), 6 runs (100 to 103 atoms): 3,008 to 3,181 s each on 4 vCPUs (Intel Xeon).", "r²SCAN+rVV10 relaxation in VASP, 6 runs (100 to 103 atoms): 377 to 1,950 s each on 16 vCPUs (AMD EPYC, Intel Xeon).", "r²SCAN response to a field in VASP, 4 runs (100 to 103 atoms): 650 to 1,334 s each on 16 vCPUs (AMD EPYC, Intel Xeon).", "r²SCAN+rVV10 force constants in VASP, 4 runs (100 to 103 atoms): 459 to 745 s each on 16 vCPUs (AMD EPYC, Intel Xeon).", "r²SCAN+rVV10 elastic constants in VASP, 6 runs (100 to 103 atoms): 640 to 1,030 s each on 16 vCPUs (AMD EPYC, Intel Xeon).", "HSE06 levels in VASP, 4 runs (100 to 103 atoms): 133 to 236 s each on 16 vCPUs (AMD EPYC, Intel Xeon).", "r²SCAN optical spectrum in VASP, 4 runs (100 to 103 atoms): 321 to 636 s each on 16 vCPUs (Intel Xeon)."]}